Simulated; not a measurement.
{"material": "amorphous SiO₂/largely crystalline HfO₂ with an oxide layer of 50% Dy and 50% Zr, at 3.6×10¹⁴ cations/cm²", "family": "thinner and thicker dipole layers between amorphous silica and largely crystalline hafnia", "design": {"dopant": "Dy", "codopant": "Zr", "share": 50, "cations": 4}, "added_cations_1e14_per_cm2": {"Dy": 1.81, "Zr": 1.81}, "method": "Learned potentials made this structure. NEP89 quenched the two films, and PET-MAD relaxed them, and then, with every mass set to 25 u, melted the middle of the stack at 5000 K, held it at 3200 K for 4.5 ps, cooled it to 1400 K in 9 ps and then to 100 K, and relaxed it. r²SCAN in our DFT code at 500 eV (PAW, Γ point, dipole correction) then relaxed it for up to 12 steps, towards 0.12 eV/Å. Atoms tagged 0 stayed where the potentials put them, and those tagged 2 moved as one body. The undoped stacks' and crystalline oxides' values were calculated beforehand in our DFT code, with the same PAW files. A threshold shift is the vacuum step of a blank, which is the same stack with a layer of HfO₂, less this stack's. The learned potential is poor for open 4f shells, so it melted Y in place of Dy, and only the DFT relaxation tells the two apart. There Dy is trivalent, with its 4f electrons held in the core, so their levels are left out of the gap. The blank's layer has as many cations as this one. What HSE06 adds to the blank is taken from a blank with eight. No cell was tested for whether bonds still join the silica to the hafnia.", "check_against_measurements": "At this dose the method failed its check. With La, Al and Y, mean shifts from the blank were 0.165 V off, where predicting no shift gives 0.166, though the three came out in the measured order. From the stack with no layer, which wasn't the check's zero, they were 0.05 V off. The measured values were interpolated or scaled from other doses, and the other elements and quantities are unchecked at this one. Measured with Dy alone, in other stacks: about −0.25 V from a 1 nm cap, of which an unknown share reached the interface (Van Elshocht et al., Journal of Vacuum Science and Technology B 27, 209, 2009). No measured shift was compared for Zr.", "limits": "There is no silicon channel, gate metal or fixed charge, and the layer was put at the interface by hand. The potentials have no explicit long-range electrostatics. PET-MAD's energies favour large dipoles more than r²SCAN's do, so it probably exaggerates differences between layers. The slab's free faces can set its gap. The melt's height is fixed by an assumed volume for each oxide, which the added thickness mostly repeats.", "note": "This is one small glass. Its step scatters from glass to glass by 0.6 to 1.2 V, depending on the layer, so only the mean of many is a prediction. A state's shares are as our DFT code divides it among the atoms, and another division would give other shares.", "caution": "Some of these results are doubtful; see the notes after them.", "zero_of_the_shifts": "The blank only adds HfO₂ to HfO₂, which should shift nothing, yet its vacuum step lies 0.21 ± 0.05 V from that of the stack with no layer, for an unknown cause. So the zero of these shifts is unsure by about that much, and those from the blank were mostly more negative than the measured ones. This layer's mean shift is negative from the blank and positive from the stack with no layer, so the calculation doesn't show which way it moves a threshold.", "threshold_shift_of_all_cells_V": {"mean": -0.064, "standard_error": 0.065, "cells": 128, "mean_from_the_stack_with_no_layer": 0.15}, "r2SCAN": {"vacuum_step_hafnia_less_silica_eV": -1.78, "slab_gap_eV": 4.147, "highest_filled_state_shares": {"Si": 0.02, "O": 0.95, "Hf": 0.02, "Zr": 0.0, "Dy": 0.01}, "lowest_empty_state_shares": {"Si": 0.0, "O": 0.4, "Hf": 0.6, "Zr": 0.0, "Dy": 0.0}, "threshold_shift_V": -0.04, "largest_force_left_eV_per_angstrom": 0.085, "dopants": {"Dy": {"effective_coordination_number": 5.98, "oxygen_bond_angstrom": 2.259, "share_of_its_oxygens_on_Si": 0.08, "share_of_its_oxygens_on_Hf": 0.92}, "Zr": {"effective_coordination_number": 5.28, "oxygen_bond_angstrom": 2.07, "share_of_its_oxygens_on_Si": 0.27, "share_of_its_oxygens_on_Hf": 0.82}}, "Si_O_Si_bridges": 43, "oxygens_on_one_Si": 10, "O_O_bonds": 0}, "structure_from_the_learned_potentials": {"cell_angstrom": [10.5, 10.5, 28.0], "elements": "Si Si Si O O O O O Si O O O O O O O O O Si O Si O O O Si O O O O O Si O Si O O Si Si O Si Si Si O O O Si O O O Si O O Si O Si Si O O O O O O O O Si O O O Si Si O Si Si Hf O O Hf Hf O Hf O O O O O O Hf O Hf O Hf Hf O O Hf Hf O O O O Hf O O Hf O O O O Hf Hf Hf O Hf O O O O O Hf O O O O O Hf O Hf Hf O Hf O O O Hf O Hf O O O O O Hf O O O O O O Zr Dy Dy Zr O O O O", "tags": "10100011001001011011010010101011010110001111011001101101000110010101100012212221222112122222121212221112112111221111212111212122111122222121112111111111111", "positions_angstrom": [[4.468, 8.289, 11.189], [5.356, 6.507, 5.945], [5.551, 1.61, 9.28], [4.18, 5.397, 5.784], [1.628, 4.806, 5.712], [1.114, 8.47, 7.879], [4.664, 2.355, 10.374], [4.904, 4.245, 12.229], [8.049, 5.33, 6.156], [6.78, 2.412, 8.609], [0.952, 4.49, 12.59], [6.089, 2.103, 6.092], [2.906, 4.525, 8.008], [2.723, 2.865, 11.882], [0.042, 10.028, 6.08], [7.595, 3.127, 11.071], [4.217, 6.723, 11.596], [6.75, 5.894, 5.351], [3.232, 5.501, 9.213], [5.156, 8.866, 12.485], [1.043, 8.726, 6.286], [5.411, 8.187, 9.862], [2.514, 9.02, 5.727], [9.442, 9.755, 8.413], [0.305, 1.633, 9.682], [4.476, 9.098, 7.631], [3.186, 9.208, 10.809], [7.927, 3.803, 6.665], [1.519, 9.756, 12.783], [8.487, 1.21, 6.862], [8.067, 4.695, 11.127], [1.456, 0.731, 10.408], [0.017, 8.71, 9.036], [8.795, 4.966, 12.547], [3.513, 2.834, 6.071], [1.629, 3.906, 11.26], [7.81, 1.51, 10.915], [0.571, 7.324, 5.626], [4.574, 1.642, 6.444], [4.758, 7.742, 8.465], [4.327, 2.782, 11.887], [9.297, 1.284, 10.273], [6.573, 0.669, 10.176], [4.998, 1.765, 12.961], [0.358, 5.767, 6.065], [0.664, 3.127, 10.195], [0.609, 8.902, 10.502], [5.62, 6.753, 7.527], [9.351, 6.058, 8.591], [2.198, 5.179, 10.412], [8.922, 5.004, 9.765], [4.083, 9.208, 6.05], [4.725, 5.099, 9.714], [4.841, 5.066, 15.425], [9.804, 0.37, 7.284], [9.621, 7.416, 9.346], [4.896, 7.964, 5.325], [0.142, 5.61, 7.686], [4.504, 1.344, 8.049], [7.6, 0.94, 12.436], [3.513, 4.17, 15.568], [0.369, 1.413, 7.988], [4.37, 0.25, 5.626], [5.194, 5.472, 11.224], [9.456, 5.36, 5.33], [4.994, 6.231, 14.308], [3.315, 7.041, 8.631], [1.731, 9.824, 11.186], [6.369, 1.105, 13.509], [8.207, 6.273, 7.477], [3.06, 4.377, 6.384], [7.349, 2.369, 7.073], [4.581, 5.112, 18.616], [9.995, 5.358, 22.618], [6.498, 8.165, 22.674], [6.54, 7.661, 17.321], [1.248, 9.316, 22.243], [9.997, 0.108, 22.62], [8.246, 4.066, 22.247], [6.55, 1.149, 18.951], [1.247, 7.846, 20.852], [1.245, 5.322, 20.66], [2.996, 5.359, 22.614], [1.154, 1.518, 16.971], [6.782, 5.702, 11.156], [2.997, 1.483, 21.144], [9.648, 9.578, 14.698], [8.249, 9.315, 22.247], [6.494, 2.916, 22.675], [6.496, 1.479, 21.149], [1.246, 4.066, 22.242], [8.244, 2.595, 20.861], [5.204, 3.428, 17.937], [2.998, 6.733, 21.144], [8.412, 5.16, 18.547], [4.755, 0.072, 20.662], [2.906, 9.3, 18.479], [2.998, 8.169, 22.67], [4.752, 5.323, 20.662], [4.747, 4.066, 22.244], [2.78, 4.071, 18.471], [1.381, 6.526, 16.99], [1.226, 0.054, 18.455], [8.247, 7.846, 20.858], [1.248, 9.149, 16.508], [6.117, 4.077, 15.546], [8.246, 5.319, 20.664], [2.92, 7.916, 17.032], [10.187, 5.068, 13.908], [1.005, 8.77, 14.432], [4.749, 7.847, 20.856], [9.994, 1.48, 21.147], [10.05, 3.717, 15.372], [9.992, 6.489, 19.034], [8.143, 9.037, 17.075], [6.481, 6.172, 18.94], [8.246, 0.07, 20.664], [8.262, 10.413, 18.62], [6.496, 5.356, 22.621], [7.991, 3.436, 17.659], [8.227, 6.386, 17.03], [7.137, 1.704, 14.815], [1.245, 0.072, 20.66], [7.871, 10.016, 15.312], [10.0, 8.168, 22.67], [4.808, 10.37, 18.468], [4.75, 9.316, 22.245], [1.244, 2.595, 20.853], [1.312, 5.368, 18.588], [4.82, 8.764, 16.861], [6.847, 8.113, 15.296], [10.112, 9.322, 18.662], [6.498, 6.73, 21.148], [4.747, 2.597, 20.855], [9.996, 6.731, 21.146], [6.497, 0.106, 22.623], [2.998, 0.109, 22.613], [4.926, 1.067, 16.81], [2.995, 2.919, 22.668], [3.075, 6.609, 18.972], [6.512, 2.466, 16.694], [3.061, 1.223, 18.972], [9.997, 2.918, 22.672], [9.92, 1.322, 18.982], [8.346, 1.01, 16.812], [3.018, 8.234, 14.934], [6.449, 9.079, 18.808], [9.874, 2.552, 17.007], [9.996, 7.768, 17.133], [3.219, 2.525, 17.008], [5.03, 8.241, 14.362], [10.301, 4.083, 18.255], [0.173, 6.965, 14.43], [4.807, 6.142, 16.827], [6.091, 10.176, 14.235]]}, "structure_after_r2SCAN": {"cell_angstrom": [10.5, 10.5, 28.0], "elements": "Si Si Si O O O O O Si O O O O O O O O O Si O Si O O O Si O O O O O Si O Si O O Si Si O Si Si Si O O O Si O O O Si O O Si O Si Si O O O O O O O O Si O O O Si Si O Si Si Hf O O Hf Hf O Hf O O O O O O Hf O Hf O Hf Hf O O Hf Hf O O O O Hf O O Hf O O O O Hf Hf Hf O Hf O O O O O Hf O O O O O Hf O Hf Hf O Hf O O O Hf O Hf O O O O O Hf O O O O O O Zr Dy Dy Zr O O O O", "tags": "10100011001001011011010010101011010110001111011001101101000110010101100012212221222112122222121212221112112111221111212111212122111122222121112111111111111", "positions_angstrom": [[4.58, 8.412, 11.167], [5.356, 6.507, 5.945], [5.542, 1.642, 9.29], [4.18, 5.397, 5.784], [1.628, 4.806, 5.712], [1.114, 8.47, 7.879], [4.668, 2.452, 10.35], [4.886, 4.37, 12.222], [8.049, 5.33, 6.156], [6.78, 2.412, 8.609], [1.018, 4.586, 12.576], [6.089, 2.103, 6.092], [2.906, 4.525, 8.008], [2.756, 2.898, 11.905], [0.042, 10.028, 6.08], [7.606, 3.207, 11.087], [4.284, 6.869, 11.617], [6.75, 5.894, 5.351], [3.26, 5.507, 9.203], [5.33, 9.062, 12.401], [1.043, 8.726, 6.286], [5.476, 8.212, 9.822], [2.514, 9.02, 5.727], [9.442, 9.755, 8.413], [0.327, 1.688, 9.655], [4.476, 9.098, 7.631], [3.29, 9.306, 10.746], [7.927, 3.803, 6.665], [1.671, 9.926, 12.694], [8.487, 1.21, 6.862], [8.089, 4.774, 11.129], [1.504, 0.786, 10.325], [0.017, 8.71, 9.036], [8.866, 5.12, 12.503], [3.513, 2.834, 6.071], [1.669, 3.939, 11.263], [7.845, 1.596, 10.897], [0.571, 7.324, 5.626], [4.574, 1.642, 6.444], [4.758, 7.742, 8.465], [4.365, 2.891, 11.868], [9.312, 1.348, 10.227], [6.566, 0.746, 10.235], [5.128, 1.922, 12.925], [0.358, 5.767, 6.065], [0.686, 3.167, 10.214], [0.684, 8.936, 10.474], [5.62, 6.753, 7.527], [9.351, 6.058, 8.591], [2.252, 5.199, 10.419], [8.932, 5.002, 9.75], [4.083, 9.208, 6.05], [4.762, 5.186, 9.724], [5.247, 5.436, 15.356], [9.804, 0.37, 7.284], [9.636, 7.412, 9.362], [4.896, 7.964, 5.325], [0.142, 5.61, 7.686], [4.504, 1.344, 8.049], [7.739, 1.053, 12.438], [3.914, 4.559, 15.508], [0.369, 1.413, 7.988], [4.37, 0.25, 5.626], [5.222, 5.594, 11.231], [9.456, 5.36, 5.33], [5.396, 6.528, 14.178], [3.315, 7.041, 8.631], [1.821, 9.895, 11.09], [6.521, 1.348, 13.5], [8.207, 6.273, 7.477], [3.06, 4.377, 6.384], [7.349, 2.369, 7.073], [4.941, 5.57, 18.537], [10.365, 5.864, 22.546], [6.868, 8.671, 22.601], [6.873, 8.097, 17.283], [1.619, 9.822, 22.17], [10.367, 0.614, 22.547], [8.616, 4.572, 22.175], [6.915, 1.645, 18.864], [1.617, 8.352, 20.78], [1.615, 5.828, 20.588], [3.366, 5.865, 22.542], [1.508, 1.974, 16.921], [6.813, 5.784, 11.155], [3.367, 1.989, 21.072], [9.966, 9.789, 14.78], [8.619, 9.821, 22.175], [6.864, 3.422, 22.602], [6.866, 1.985, 21.077], [1.616, 4.572, 22.17], [8.614, 3.101, 20.788], [5.554, 3.876, 17.887], [3.368, 7.239, 21.072], [8.786, 5.616, 18.476], [5.125, 0.578, 20.589], [3.248, 9.784, 18.448], [3.368, 8.675, 22.597], [5.122, 5.829, 20.59], [5.117, 4.572, 22.172], [3.134, 4.565, 18.385], [1.707, 6.996, 16.91], [1.584, 0.527, 18.388], [8.618, 8.352, 20.786], [1.62, 9.587, 16.454], [6.538, 4.474, 15.509], [8.616, 5.825, 20.592], [3.248, 8.376, 17.006], [10.297, 5.362, 13.81], [1.326, 8.995, 14.377], [5.119, 8.353, 20.784], [10.365, 1.986, 21.074], [10.256, 4.071, 15.3], [10.354, 6.987, 18.963], [8.434, 9.491, 17.034], [6.841, 6.651, 18.884], [8.616, 0.576, 20.592], [8.594, 10.89, 18.551], [6.866, 5.862, 22.549], [8.347, 3.87, 17.643], [8.586, 6.832, 16.974], [7.326, 2.011, 14.749], [1.615, 0.578, 20.588], [8.175, 10.368, 15.24], [10.37, 8.674, 22.598], [5.143, 10.817, 18.419], [5.12, 9.822, 22.172], [1.615, 3.101, 20.78], [1.658, 5.853, 18.512], [5.151, 9.182, 16.844], [7.185, 8.457, 15.253], [10.448, 9.816, 18.585], [6.868, 7.236, 21.076], [5.117, 3.103, 20.782], [10.366, 7.237, 21.073], [6.867, 0.612, 22.55], [3.368, 0.615, 22.54], [5.257, 1.501, 16.775], [3.365, 3.425, 22.596], [3.441, 7.1, 18.88], [6.866, 2.876, 16.67], [3.416, 1.71, 18.921], [10.367, 3.424, 22.599], [10.267, 1.812, 18.916], [8.693, 1.443, 16.707], [3.337, 8.524, 14.889], [6.796, 9.556, 18.779], [10.207, 2.983, 16.971], [10.318, 8.272, 17.063], [3.558, 2.971, 16.961], [5.341, 8.521, 14.304], [10.663, 4.584, 18.136], [0.471, 7.22, 14.276], [5.217, 6.548, 16.732], [6.275, 10.442, 14.256]]}, "notes_on_the_results": {"known_limit": "Where our DFT code holds a lanthanide's 4f shell in the core, it uses pslibrary's PAW files with an added f projector. That projector was set by agreement with VASP, so a repeat in VASP isn't wholly independent. "}, "run_times": ["melt and quench of 2 cells with the learned potential PET-MAD, 64 runs (155 atoms): 1,913 to 5,503 s each on 4 vCPUs (AMD EPYC, Intel Xeon).", "r²SCAN relaxation in our DFT code, 128 runs (155 atoms): 96 to 713 s each on 16 vCPUs (AMD EPYC, Intel Xeon).", "HSE06 single point in our DFT code, 4 runs (155 atoms): 552 to 812 s each on 16 vCPUs (AMD EPYC)."]}